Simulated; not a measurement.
{"formula": "TiSn2O6", "space_group": "P4_2/mnm", "property": "phonon spectrum", "method": {"name": "harmonic phonons by finite displacements in r²SCAN", "program": "The DFT code for the forces and phonopy 4.13 for the interpolation, with our own scripts for the force constants and sums", "known_error": "In our tests of r²SCAN on insulators without moments, the highest optical frequency at Γ, without any longitudinal shift, was typically 1.3% from the measured one (91 crystals) and the entropy at 298 K 1.2% (62), with nine in ten within about 6 and 4%, but one soft polar mode was 30% too low."}, "notes": ["The force constants are from frozen waves at 6 distinct wavevectors, on a superlattice that is at least 9 Å across.", "The LO–TO splitting is from Born charges and ε∞ found by perturbation theory with r²SCAN.", "On a superlattice under 10 Å across the displacements may be off by 5% or more, since it has few of the long waves on which they rest.", "The sums over the modes are given whether or not the crystal survives to each temperature, and leave out anharmonicity and thermal expansion.", "An instability between the calculated wavevectors could be missed, as could a weak one to a uniform strain.", "The Debye temperature is that of a Debye spectrum with the same mean frequency, and can lie far from the usual one, which rests on the sound waves.", "The dispersion's lines are in the reciprocal axes of the conventional cell, and run from Γ up to the wave that doubles the primitive cell. A point with * is interpolated, which is least sure for the lowest branches, and can make a real mode imaginary. At ζ = 0 the longitudinal modes have their shift for that direction. On a superlattice under 10 Å across, a low mode with * can be off by half or more, as one was in our test of HfVGe.", "The values leave out spin–orbit coupling.", "The remaining notes are on the crystal's structure and ground state.", "The gap in r²SCAN is typically 20 to 30% too narrow, by our tests."], "structure": {"cell": {"a": 4.704, "c": 9.383}, "sites": [["Ti", "2a", 0, 0, 0], ["Sn", "4e", 0, 0, 0.3338], ["O", "4f", 0.2971, 0.2971, 0], ["O", "8j", 0.3089, 0.3089, 0.3395]], "relaxed_in": "r²SCAN", "starting_structure": "a calculated one from the Open Quantum Materials Database"}, "values": {"has_imaginary_modes": false, "highest_frequency_cm-1": 778, "optical_frequencies_at_gamma_cm-1": [111, 111, 112, 112, 133, 151, 213, 213, 222, 229, 230, 230, 247, 269, 269, 277, 281, 281, 287, 287, 312, 328, 328, 328, 340, 364, 376, 400, 440, 440, 442, 442, 483, 483, 526, 531, 531, 551, 569, 569, 578, 579, 579, 594, 599, 600, 670, 699, 702, 744, 774], "frequencies_at_zone_boundary_cm-1": {"Z": [67, 67, 69, 69, 131, 131, 143, 143, 162, 162, 198, 198, 219, 219, 232, 232, 271, 271, 290, 290, 294, 294, 300, 300, 314, 314, 350, 350, 388, 388, 418, 418, 463, 463, 484, 484, 528, 528, 536, 536, 568, 568, 580, 580, 590, 590, 597, 597, 676, 676, 714, 714, 763, 763], "M": [82, 82, 102, 102, 113, 113, 121, 121, 198, 198, 209, 209, 247, 247, 260, 260, 266, 266, 270, 270, 292, 292, 295, 295, 318, 318, 348, 348, 391, 391, 431, 431, 447, 447, 459, 459, 497, 497, 504, 504, 505, 505, 550, 550, 576, 576, 580, 580, 703, 703, 727, 727, 757, 757], "A": [89, 89, 92, 92, 111, 111, 176, 176, 212, 212, 213, 213, 232, 232, 236, 236, 253, 253, 259, 259, 267, 267, 292, 292, 355, 355, 366, 366, 376, 376, 439, 439, 442, 442, 469, 469, 493, 493, 499, 499, 507, 507, 550, 550, 578, 578, 579, 579, 698, 698, 731, 731, 756, 756], "X": [116, 116, 135, 135, 151, 151, 159, 159, 160, 160, 181, 181, 229, 229, 245, 245, 249, 249, 276, 276, 297, 297, 311, 311, 327, 327, 363, 363, 382, 382, 406, 406, 450, 450, 475, 475, 477, 477, 499, 499, 533, 533, 555, 555, 632, 632, 638, 638, 682, 682, 710, 710, 772, 772], "R": [118, 118, 135, 135, 150, 150, 155, 155, 169, 169, 202, 202, 224, 224, 244, 244, 257, 257, 266, 266, 284, 284, 292, 292, 340, 340, 352, 352, 372, 372, 405, 405, 464, 464, 468, 468, 481, 481, 499, 499, 532, 532, 569, 569, 621, 621, 648, 648, 662, 662, 735, 735, 759, 759]}, "dispersion_cm-1": {"(ζ, 0, 0)": {"ζ = 0": [0, 0, 0, 111, 111, 112, 112, 133, 151, 213, 213, 222, 229, 230, 247, 256, 269, 277, 281, 281, 287, 287, 312, 323, 328, 328, 340, 364, 376, 392, 400, 440, 440, 442, 448, 483, 506, 526, 531, 531, 551, 569, 578, 579, 579, 594, 599, 600, 670, 699, 702, 744, 762, 774], "ζ = 1/4*": [69, 98, 107, 110, 123, 126, 131, 142, 162, 186, 195, 214, 217, 233, 235, 250, 265, 273, 284, 286, 289, 304, 313, 314, 324, 335, 347, 357, 380, 389, 391, 431, 447, 452, 453, 477, 490, 509, 512, 518, 531, 537, 544, 576, 609, 609, 642, 643, 669, 684, 695, 736, 767, 773], "ζ = 1/2": [116, 116, 135, 135, 151, 151, 159, 159, 160, 160, 181, 181, 229, 229, 245, 245, 249, 249, 276, 276, 297, 297, 311, 311, 327, 327, 363, 363, 382, 382, 406, 406, 450, 450, 475, 475, 477, 477, 499, 499, 533, 533, 555, 555, 632, 632, 638, 638, 682, 682, 710, 710, 772, 772]}, "(ζ, ζ, 0)": {"ζ = 0": [0, 0, 0, 111, 111, 112, 112, 133, 151, 213, 213, 222, 229, 230, 247, 256, 269, 277, 281, 281, 287, 287, 312, 323, 328, 328, 340, 364, 376, 392, 400, 440, 440, 442, 448, 483, 506, 526, 531, 531, 551, 569, 578, 579, 579, 594, 599, 600, 670, 699, 702, 744, 762, 774], "ζ = 1/4*": [67, 89, 104, 116, 133, 144, 146, 153, 161, 189, 194, 206, 217, 237, 242, 252, 266, 275, 278, 279, 282, 285, 318, 318, 323, 337, 338, 365, 379, 386, 392, 443, 444, 444, 463, 469, 473, 491, 509, 514, 541, 552, 560, 572, 574, 576, 620, 642, 675, 697, 706, 736, 759, 777], "ζ = 1/2": [82, 82, 102, 102, 113, 113, 121, 121, 198, 198, 209, 209, 247, 247, 260, 260, 266, 266, 270, 270, 292, 292, 295, 295, 318, 318, 348, 348, 391, 391, 431, 431, 447, 447, 459, 459, 497, 497, 504, 504, 505, 505, 550, 550, 576, 576, 580, 580, 703, 703, 727, 727, 757, 757]}, "(0, 0, ζ)": {"ζ = 0": [0, 0, 0, 111, 111, 112, 112, 133, 151, 213, 213, 222, 229, 230, 230, 247, 269, 269, 277, 281, 281, 287, 287, 312, 328, 328, 340, 350, 364, 400, 440, 440, 442, 442, 483, 483, 526, 531, 531, 546, 569, 569, 578, 579, 579, 594, 599, 600, 670, 693, 702, 725, 744, 774], "ζ = 1/4*": [36, 36, 75, 93, 93, 125, 125, 141, 164, 191, 205, 205, 219, 231, 231, 257, 260, 272, 272, 286, 286, 290, 290, 323, 323, 323, 331, 354, 375, 397, 425, 425, 457, 457, 483, 483, 529, 530, 530, 543, 569, 569, 579, 579, 582, 595, 598, 598, 670, 687, 706, 721, 751, 771], "ζ = 1/2": [67, 67, 69, 69, 131, 131, 143, 143, 162, 162, 198, 198, 219, 219, 232, 232, 271, 271, 290, 290, 294, 294, 300, 300, 314, 314, 350, 350, 388, 388, 418, 418, 463, 463, 484, 484, 528, 528, 536, 536, 568, 568, 580, 580, 590, 590, 597, 597, 676, 676, 714, 714, 763, 763]}}, "density_of_states": {"bin_width_cm-1": 40, "percent_of_modes": [0, 1, 6, 7, 6, 6, 10, 9, 5, 6, 3, 8, 7, 6, 5, 4, 2, 3, 4, 2]}, "mean_frequency_cm-1": 384, "mean_frequency_by_element_cm-1": {"Ti": 294, "Sn": 209, "O": 457}, "debye_temperature_of_the_mean_frequency_K": 736, "widest_gap_cm-1": 0, "zero_point_energy_meV_per_atom": 71.3, "vibrational_free_energy_meV_per_atom": {"50 K": 71, "100 K": 70, "200 K": 63, "298 K": 49, "600 K": -29, "1000 K": -188}, "vibrational_entropy_J_per_K_mol_atoms": {"50 K": 0.7, "100 K": 3.4, "200 K": 10.5, "298 K": 17.1, "600 K": 31.8, "1000 K": 43.9}, "isochoric_heat_capacity_J_per_K_mol_atoms": {"50 K": 1.9, "100 K": 6.5, "200 K": 14.2, "298 K": 18.5, "600 K": 22.9, "1000 K": 24.2}, "isochoric_specific_heat_at_298_K_J_per_g_K": 0.437, "mean_on_site_force_constant_N_per_m": {"Ti": 291, "Sn": 410, "O": 225}, "rms_displacement_along_one_axis_at_298_K_Å": {"Ti": 0.063, "Sn": 0.056, "O": 0.072}, "rms_displacement_along_one_axis_at_0_K_Å": {"Ti": 0.039, "Sn": 0.03, "O": 0.053}, "rms_displacement_by_axis_at_298_K_Å": {"Ti": {"c": 0.056, "perpendicular to c": 0.067}, "Sn": {"c": 0.049, "perpendicular to c": 0.058}, "O": {"c": 0.064, "perpendicular to c": 0.076}}}, "ground_state": {"method": "r²SCAN", "program": "dft", "energy_above_hull_meV_per_atom": 33, "magnetic_order": "none"}, "notes_on_the_results": {"notes": ["The optical frequencies at Γ are without the shift of the longitudinal modes, which takes none above the highest.", "The zone's boundary is listed only where a wave doubles the cell. The softest mode there has 66% of its kinetic energy on Sn, 17% on Ti and 17% on O, and moves the atoms mostly perpendicular to c. Ti moves furthest.", "The spectrum has no gap wider than 6 cm⁻¹."]}, "run_times": {"this_property": ["r²SCAN single point (18 atoms, 128 k-points): 17 s on 4 vCPUs (AMD EPYC).", "r²SCAN single point, 41 runs: from 11 s (18 atoms, 128 k-points) to 45 s (36 atoms, 64 k-points) on 16 vCPUs (AMD EPYC), summing to 18 min.", "r²SCAN DFPT permittivity and Born charges with their ground state (18 atoms, 64 k-points, further k-points of its own for the field's response): 33 s on 4 vCPUs (Intel Xeon 6975P-C).", "phonopy, phonon spectrum and thermal properties from given force constants (18 atoms): 4 s on 4 vCPUs (Intel Xeon).", "phonopy, phonon density of states from given force constants (18 atoms): 2 s on 4 vCPUs (Intel Xeon).", "phonopy, phonon dispersion from given force constants (18 atoms): 2 s on 4 vCPUs (Intel Xeon).", "Together these used 5.0 vCPU-hours."]}}